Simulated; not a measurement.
{"formula": "Pb2MnWO6", "space_group": "Pnma", "property": "magnetic ground state among collinear orders", "method": {"name": "r²SCAN+U (U = 1.7 eV on Mn and 3 eV on W)", "program": "dft", "known_error": "On oxides and halides with a U in our tests, it told rightly whether a magnet has a net moment or is an antiferromagnet in 158 of 184, missed measured ordered moments by 0.3 μB on average, and gave an order to 10 of 11 that really have none. Its competing phases and elements may have used any of our builds. Put on one zero, their energies agreed within 0.13 meV per atom in nine of ten, but about one magnetic run in fifty ended in another state."}, "notes": ["The moments are spins alone, and a site's is that within a sphere whose radius is about 0.4 of its atom's shortest bond.", "A label such as O3 counts that element's sites, in the structure's order.", "The values with spin–orbit coupling rest on a further run, with no atom moved and the spins started along c. All the others leave it out.", "In our tests on oxides, the gap in r²SCAN with a U missed measured ones by 0.5 eV on average, and was about as often too wide as too narrow."], "caution": "Some of these results are doubtful; see the notes after them.", "values": {"magnetic_order": "antiferromagnetic", "kind_of_order_is_decided_in_this_method": true, "net_moment_μB_per_formula_unit": 0.0, "site_moments_μB": {"Mn": [4.19, -4.19], "O3": [0.03, -0.03]}, "with_spin_orbit": {"sizes_of_spin_moments_μB": {"Mn": 4.19}}, "without_it_on_the_same_k_points": {"sizes_of_spin_moments_μB": {"Mn": 4.19}}, "list_of_orders": [{"order": "the ground state's order (spins opposed in all of the Mn–Mn pairs at 5.56 Å, all at 5.72 Å and 1/4 at 5.89 Å)", "energy_meV_per_magnetic_atom": -3.8}, {"order": "spins opposed in half of the Mn–Mn pairs at 5.56 Å, half at 5.72 Å and half at 5.89 Å", "energy_meV_per_magnetic_atom": -3.1}, {"order": "spins opposed in none of the Mn–Mn pairs at 5.56 Å, all at 5.72 Å and 5/8 at 5.89 Å", "energy_meV_per_magnetic_atom": -2.7}, {"order": "spins opposed in none of the Mn–Mn pairs at 5.56 Å, none at 5.72 Å and 3/4 at 5.89 Å", "energy_meV_per_magnetic_atom": -2.6}, {"order": "parallel spins", "energy_meV_per_magnetic_atom": 0}]}, "structure": {"cell": {"a": 11.76, "b": 7.984, "c": 5.877}, "sites": [["Pb", "8d", 0.1505, 0.0064, 0.2059], ["Mn", "4c", 0.3856, 0.25, 0.2374], ["W", "4c", 0.1154, 0.25, 0.7505], ["O", "4c", 0.0062, 0.25, 0.9833], ["O", "4c", 0.0174, 0.25, 0.5142], ["O", "4c", 0.2332, 0.25, 0.0428], ["O", "4c", 0.252, 0.25, 0.565], ["O", "8d", 0.1396, 0.0131, 0.788]], "relaxed_in": "r²SCAN+U (U = 1.7 eV on Mn and 3 eV on W)", "starting_structure": "a calculated one from the Materials Project"}, "ground_state": {"method": "r²SCAN+U", "program": "dft", "energy_above_hull_meV_per_atom": 0}, "notes_on_the_results": {"notes": ["By their coarse meshes of k-points, the list's energies can be several meV off.", "Spins are opposed in all of the Mn–Mn pairs at 5.56 Å and in all at 5.72 Å. The spins form (100) layers 2.7 to 3.2 Å apart, two up and two down.", "This is the lowest state found from 12 collinear starts. The list's distances and energies, per Mn, are from rougher runs with fewer k-points, on the structure relaxed from parallel spins. With the full k-points, and relaxed only where that promised a gain, this state lies 3.8 meV per Mn below parallel spins. Relaxing this order promised next to no gain, so its structure is the one to which the parallel start relaxed. The list leaves out further states, from −2.6 up."]}}